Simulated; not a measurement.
{"formula": "LiCu2MnCl6", "space_group": "C2/c", "property": "relaxed structure and formation energy", "method": {"name": "r²SCAN+U (U = 1.7 eV on Mn)", "program": "dft", "known_error": "On oxides and halides with a U in our tests, it missed measured formation enthalpies by 0.03 eV per atom and volumes by 1% on average. Its competing phases and elements may have used any of our builds. Put on one zero, their energies agreed within 0.13 meV per atom in nine of ten, but about one magnetic run in fifty ended in another state."}, "notes": ["A learned potential took the relaxation's first steps, and DFT finished it. No distortion of lower symmetry was looked for, except any that an order of spins or orbitals brings, so the crystal may be unstable against one.", "The hull is built from a list of measured and predicted phases of these elements, in the same method. Most of those were relaxed by a learned potential and then loosely by DFT, which in a few left the potential's cell as it was.", "The energies of the metals with a U, and of O₂, F₂ and Cl₂, each have a shift that is fitted to measured formation enthalpies.", "A label such as Cl1 counts that element's sites, in the structure's order.", "The formation energy is relative to bcc Li, fcc Cu, Mn's fitted energy and Cl₂'s fitted energy.", "Our list of phases has no other structure of this formula, so none was compared.", "r²SCAN binds monovalent Cu in halides too weakly against divalent Cu and the metal, by 0.3 to 0.5 eV for each Cu atom in our tests against measurement. So it makes the real CuCl, CuBr and CuI unstable, and halides with less Cu too stable.", "r²SCAN+U can choose the wrong magnetic order, or give one to a crystal that really has none."], "caution": "Some of these results are doubtful; see the notes after them.", "values": {"formation_energy_eV_per_atom": -1.225, "energy_above_hull_meV_per_atom": 29, "band_gap_eV": 0.0, "states_at_fermi_level_per_eV_per_atom": 0.19, "unenhanced_sommerfeld_coefficient_mJ_per_K2_per_mol_of_atoms": 0.45, "density_g_per_cm3": 3.17, "volume_Å3_per_atom": 21.05, "magnetic_order": "ferrimagnetic", "kind_of_order_is_decided_in_this_method": false, "net_moment_μB_per_formula_unit": 4.0, "dimensions_of_bonding": 3, "is_polar": false, "nearest_neighbours_Å": {"Cu–Cl": 2.24, "Mn–Cl": 2.5, "Li–Cl": 2.52}, "neighbours": {"Li": "6 Cl (2 at 2.52, 2 at 2.55 and 2 at 2.66 Å) [LiCl₆ octahedron, angles 82 to 95°]", "Cu": "4 Cl (3 at 2.24 and 1 at 2.51 Å) [CuCl₄ tetrahedron, uneven bonds, angles 101 to 122°]", "Mn": "6 Cl (2 at 2.50, 2 at 2.54 and 2 at 2.61 Å) [MnCl₆ octahedron, angles 84 to 95°]", "Cl1": "1 Cu at 2.51 Å, 2 Mn at 2.54 and 2.61 Å and 1 Li at 2.66 Å", "Cl2": "1 Cu at 2.24 Å, 1 Mn at 2.50 Å and 1 Li at 2.52 Å", "Cl3": "2 Cu at 2.24 Å (111° apart) and 1 Li at 2.55 Å"}, "shortest_distances_of_other_pairs_Å": {"Li–Mn": 3.68, "Cu–Cu": 3.69, "Mn–Mn": 3.78}, "lowest_mixture_of_other_formulas": [{"formula": "Cu3Cl4", "space_group": "I-42m", "share_of_atoms": 0.35, "formation_energy_eV_per_atom": -0.68, "structure_is_from": "OQMD"}, {"formula": "Li2MnCl4", "space_group": "Imma", "share_of_atoms": 0.35, "formation_energy_eV_per_atom": -1.883, "structure_is_from": "the Materials Project"}, {"formula": "CuCl2", "space_group": "C2/m", "share_of_atoms": 0.15, "formation_energy_eV_per_atom": -0.739, "structure_is_from": "the Materials Project"}, {"formula": "MnCl2", "space_group": "R-3m", "share_of_atoms": 0.15, "formation_energy_eV_per_atom": -1.637, "structure_is_from": "the Materials Project"}], "energy_above_that_mixture_meV_per_atom": 29}, "structure": {"cell": {"a": 12.041, "b": 11.309, "c": 6.321, "beta": 102.02}, "sites": [["Li", "4e", 0, 0.2415, 0.25], ["Cu", "8f", 0.1682, 0.0844, 0.7908], ["Mn", "4e", 0, 0.5915, 0.25], ["Cl", "8f", 0.1186, 0.4195, 0.132], ["Cl", "8f", 0.1233, 0.2577, 0.6225], ["Cl", "8f", 0.1269, 0.0886, 0.1207]], "relaxed_in": "r²SCAN+U (U = 1.7 eV on Mn)", "before_relaxation": {"source": "a calculated one from the Alexandria database", "space_group": "C2/c", "cell": {"a": 12.112, "b": 10.959, "c": 6.519, "beta": 99.19}, "sites": [["Li", "4e", 0, 0.2359, 0.25], ["Cu", "8f", 0.1718, 0.0907, 0.8122], ["Mn", "4e", 0, 0.5902, 0.25], ["Cl", "8f", 0.1143, 0.4213, 0.1204], ["Cl", "8f", 0.1167, 0.2574, 0.6189], ["Cl", "8f", 0.1334, 0.0861, 0.1371]]}}, "notes_on_the_results": {"notes": ["The states at the Fermi level are averaged over about 0.1 eV. Its bands overlap so little that this average may be what gives it most of them, so they and the Sommerfeld coefficient are only rough.", "Through its 6 Cl, Li shares edges with 3 Mn, and corners with 8 Cu. Through its 4 Cl, Cu shares corners with 4 Li, 2 Cu (Cu–Cl–Cu 111°) and 3 Mn. Through its 6 Cl, Mn shares edges with 3 Li and 2 Mn, and corners with 6 Cu.", "The magnetic order is undecided, since the lowest states are too close to rank with confidence.", "Occupations of the d shells' natural orbitals, out of 1 for each spin, with U = 1.7 eV on Mn: Mn, majority 1.00 × 3, 0.99 × 2 and minority 0.09 × 2, 0.02 × 3.", "The electrons with a U may settle in several states, and this is the lowest that a search found in this cell.", "It has no gap, as the valence and conduction bands overlap, by at least 0.04 eV.", "The crystal comes out as a metal with its U, which suits insulators: a U favours moments, and an order of charges or orbitals that would open a gap can be missed."]}, "run_times": {"relaxation_and_ground_state": ["The learned potential PET-OMat, first guess at the structure, which DFT may not use (20 atoms): 14 s on 4 vCPUs (Intel Xeon).", "r²SCAN+U single point, 4 runs (20 atoms, spin-polarised): from 16 s to 41 s (both of those: 30 k-points) on 4 vCPUs, summing to 1.9 min.", "r²SCAN+U single point, 12 runs (spin-polarised): from 8 s (20 atoms, 48 k-points, light settings) to 66 s (20 atoms, 224 k-points) on 16 vCPUs, summing to 6.3 min.", "r²SCAN+U search for the lowest filling of the orbitals, 2 runs (20 atoms, 9 k-points, spin-polarised, light settings): 37 s to 7.1 min each on 4 vCPUs (Intel Xeon).", "r²SCAN+U relaxation (20 atoms, 108 k-points, spin-polarised, 7 steps): 61 s on 16 vCPUs (Intel Xeon).", "r²SCAN+U single point, 11 runs (spin-polarised, light settings): from 60 s to 4.3 min (both of those: 20 atoms, 48 k-points) on 16 vCPUs (Intel Xeon), summing to 20 min.", "r²SCAN+U single point with band energies, 4 runs (20 atoms, 224 k-points, spin-polarised): from 27 s (bands at 30 k-points) to 2.4 min (bands at 180 k-points) on 16 vCPUs, summing to 4.6 min.", "Together these used 9.1 vCPU-hours."]}}